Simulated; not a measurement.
{"formula": "Ti3Nb3Al2", "space_group": "Pmmm", "property": "electric field gradients and quadrupole couplings", "method": {"name": "r²SCAN", "program": "dft", "known_error": "In our tests on 74 crystals, none a known magnet or with a U, 83 quadrupole couplings lay typically 10% from the measured ones, but small ones can be far off, and in four salts with nearly degenerate d orbitals Fe's Mössbauer splittings were mostly 1.6 to 3 times too large."}, "notes": ["The gradients are for atoms at rest. Vzz is the tensor's principal value of largest size. A coupling is the size of eQVzz/h, for the isotope's tabulated quadrupole moment Q (Stone, IAEA, INDC(NDS)-0833, 2021). A site's number counts its element's sites in the structure's order.", "The gradients are those of the magnetic state, whose order, uneven filling of the orbitals or slight distortion can give a site a gradient or an asymmetry that the structure's symmetry forbids. Where it makes a site's atoms differ, the largest is given. An NQR line leaves out the hyperfine field of that order, which would split it."], "caution": "Some of these results are doubtful; see the notes after them.", "structure": {"cell": {"a": 4.212, "b": 4.449, "c": 7.229}, "sites": [["Ti", "1a", 0, 0, 0], ["Ti", "1c", 0, 0, 0.5], ["Ti", "1f", 0.5, 0.5, 0], ["Nb", "1h", 0.5, 0.5, 0.5], ["Nb", "2r", 0, 0.5, 0.2491], ["Al", "2s", 0.5, 0, 0.2474]], "relaxed_in": "r²SCAN", "starting_structure": "a calculated one from the Alexandria database"}, "values": {"sites": {"Ti1": {"Vzz_1e21_V_per_m2": -4.0, "asymmetry": 0.62, "isotope": "49Ti", "quadrupole_coupling_size_MHz": 23.9, "highest_NQR_line_MHz": 4.91}, "Ti2": {"Vzz_1e21_V_per_m2": -4.1, "asymmetry": 0.57, "isotope": "49Ti", "quadrupole_coupling_size_MHz": 24.5, "highest_NQR_line_MHz": 5.06}, "Ti3": {"Vzz_1e21_V_per_m2": 1.3, "asymmetry": 0.97, "isotope": "49Ti", "quadrupole_coupling_size_MHz": 7.74, "highest_NQR_line_MHz": 1.49}, "Nb1": {"Vzz_1e21_V_per_m2": 3.32, "asymmetry": 0.26, "isotope": "93Nb", "quadrupole_coupling_size_MHz": 25.7, "highest_NQR_line_MHz": 4.25}, "Nb2": {"Vzz_1e21_V_per_m2": 4.2, "asymmetry": 0.7, "isotope": "93Nb", "quadrupole_coupling_size_MHz": 32.5, "highest_NQR_line_MHz": 5.2}, "Al": {"Vzz_1e21_V_per_m2": -0.94, "asymmetry": 0.33, "Vzz_axis": "along b", "isotope": "27Al", "quadrupole_coupling_size_MHz": 3.33, "highest_NQR_line_MHz": 0.979}}}, "ground_state": {"method": "r²SCAN", "program": "dft", "energy_above_hull_meV_per_atom": 30, "magnetic_order": "ferrimagnetic", "kind_of_order_is_decided_in_this_method": false}, "notes_on_the_results": {"notes": ["By Löwdin's projections, Al's p orbital along the axis of Vzz holds 0.94 electrons, and the two across it 0.85 each on average. These counts move charge from anions to cations, so they compare only between sites with like neighbours, and to about 0.03 electron. In our tests an imbalance of under 0.2 electron followed the gradient poorly.", "At Ti1, Ti2, Ti3, Nb1 and Nb2, a coarser mesh of k-points may change the gradient by up to a quarter, or by 0.04 × 10²¹ V/m² where it is small.", "Where the asymmetry is near 1, Vzz's sign and axis say little.", "The remaining notes are on the crystal's structure and ground state.", "DFT often gives a metal weak moments that the real one lacks, so this one's may not be real."]}, "run_times": {"this_property": ["r²SCAN single point with electric field gradients, 2 runs (8 atoms, spin-polarised): 27 s (1,320 k-points) and 89 s (2,912 k-points) on 16 vCPUs (AMD EPYC).", "r²SCAN single point (8 atoms, 640 k-points, spin-polarised): 33 s on 16 vCPUs (AMD EPYC).", "Together these used 40 vCPU-minutes."]}}